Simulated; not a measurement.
{"series": "Hyperfine couplings: pairs of H in oxygen vacancies in amorphous In–Ga–Zn oxide (In:Ga:Zn = 2:1:1)", "what_changes": "the site", "about": "These values are gathered from the members' own records, and the series may have further members that aren't given here. A pair of members is compared in the methods that have both. The methods disagree on it if two put it in opposite orders, each by more than any stated margin, and it's otherwise too close to tell if one is within that margin. Signs are counted likewise. A percentage is null where the mean size is within the margin. Agreement between methods doesn't show that they're right.", "quantities": [{"quantity": "the standard deviation of the whole ESR pattern at charge +1 (with a neutral H atom or a hole on O), in mT", "methods_and_checks": ["Plane-wave PAW DFT in VASP 6.6.1, with the potentials In_d, Ga_d_GW, Zn, O and H, at 450 eV, in a periodic amorphous cell of about 72 metal atoms, made self-consistent at the one k-point (¼, ¼, ¼). Each run begins with a rough one in PBEsol, which in a charged cell gives a BRMIX warning, as it starts from neutral atoms. Every run is a single point at a structure that r²SCAN relaxed in our DFT code, in a cell that a learned potential had quenched. A defect's structure is a minimum from a search about one site. It needn't be the lowest there, nor its charge the stable one. The cell has one defect for about 100 O, and a uniform background cancels any charge. Its O are matched to the perfect film's by the least movement, which also names any vacant site, and a distance from the defect is from the nearest of that site and its H. r²SCAN and LAK are meta-GGAs, and HSE06 is a screened hybrid. A hyperfine coupling, as ESR or ENDOR sees it, is between the cell's one unpaired electron and a nucleus, with the atoms at rest, scalar relativity and no spin–orbit coupling. It has an isotropic (Fermi contact) part and a dipolar one, and its principal values include both. The core's polarisation is included for O, and left out for the metals. The nuclear g-factors are 5.586 for ¹H, −0.758 for ¹⁷O, 1.231 for ¹¹⁵In, 1.344 for ⁶⁹Ga and 0.350 for ⁶⁷Zn, from PySCF's table. An atom's spin is that within its own sphere, so the atoms' spins add up to less than one, and H's small sphere holds only about 37% of a neutral H atom's. The spread is the share of the atoms over which the spin lies, by the participation ratio of their spins' sizes. The pattern's standard deviation is that in field of all the ESR lines together, resolved splittings included, from the couplings of all the cell's In, Ga and H, taken as those isotopes, over all directions, at a g of 2 and in a much greater field. It isn't one line's width, and where one nucleus gives most of it, ESR may see separate lines. In, Ga and Zn count as bonded to O within 2.65, 2.35 and 2.5 Å, and to H within 2.45, 2.2 and 2.25, and H to O within 1.3. Such a form is almost never the stable one, and many sites have none. Of about 2,100, 99% lay over the mean of the two neighbouring charges in HSE06, and a neutral H atom by 1.7 to 3.2 eV. In eight small radicals in r²SCAN, each element's largest principal values were on average within 3% of those of PySCF with all electrons. In another, whose spin lies in a p orbital of O, r²SCAN's isotropic part there was 50% too large, and HSE06's 4%. At a Zn with spin in its d shell, the core's term that is left out can exceed the isotropic coupling. In six defects' cells in r²SCAN, four k-points moved the largest isotropic coupling by at most 3%, though in three the gap closed, so a larger cell, which wasn't tried, might not hold the electron so. LAK's and HSE06's values are at r²SCAN's structure, and would differ at their own. No second code has repeated a film. Against the largest principal values at ten nuclei, of interstitial Zn in ZnSe, H in CaF₂, muonium in MgO and the radicals ZnH, GaO and InO, HSE06's median miss was 5%, with eight within 30%, which passes our bars of 15% and three quarters. r²SCAN's was 5%, and LAK's 6%. But the only Ga and In among them, in GaO and InO, were 46 and 68% too small in HSE06, 30 and 44% in r²SCAN, and 10 and 12% in LAK. We found no measured coupling of a vacancy, or in a film."], "members": [{"member": "cell 3, site 146", "note": "Its form relaxes to another structure in HSE06, and ionises.", "r²SCAN": 17.3, "LAK": 16.7, "HSE06": 18.7}, {"member": "cell 4, site 132", "note": "Its form relaxes to another structure in HSE06, and ionises.", "r²SCAN": 41.1, "LAK": 38.0, "HSE06": 54.4}], "agreement": {"margin": 1.0, "all methods": {"on_each_member's_sign": {"agree": 2, "disagree": 0}, "on_each_pair's_order": {"agree": 1, "disagree": 0}}, "LAK against r²SCAN": {"on_each_member's_sign": {"agree": 2, "disagree": 0}, "on_each_pair's_order": {"agree": 1, "disagree": 0}, "mean_difference": -1.85, "mean_absolute_difference_as_percent_of_the_mean_size": 6.3, "mean_absolute_difference_in_changes_between_members_as_percent_of_their_mean_size": 10.5}, "HSE06 against r²SCAN": {"on_each_member's_sign": {"agree": 2, "disagree": 0}, "on_each_pair's_order": {"agree": 1, "disagree": 0}, "mean_difference": 7.35, "mean_absolute_difference_as_percent_of_the_mean_size": 25.2, "mean_absolute_difference_in_changes_between_members_as_percent_of_their_mean_size": 50.0}}}, {"quantity": "¹H's isotropic coupling at an H that isn't a hydroxyl's at charge +1 (with a neutral H atom or a hole on O), in MHz", "methods_and_checks": ["Plane-wave PAW DFT in VASP 6.6.1, with the potentials In_d, Ga_d_GW, Zn, O and H, at 450 eV, in a periodic amorphous cell of about 72 metal atoms, made self-consistent at the one k-point (¼, ¼, ¼). Each run begins with a rough one in PBEsol, which in a charged cell gives a BRMIX warning, as it starts from neutral atoms. Every run is a single point at a structure that r²SCAN relaxed in our DFT code, in a cell that a learned potential had quenched. A defect's structure is a minimum from a search about one site. It needn't be the lowest there, nor its charge the stable one. The cell has one defect for about 100 O, and a uniform background cancels any charge. Its O are matched to the perfect film's by the least movement, which also names any vacant site, and a distance from the defect is from the nearest of that site and its H. r²SCAN and LAK are meta-GGAs, and HSE06 is a screened hybrid. A hyperfine coupling, as ESR or ENDOR sees it, is between the cell's one unpaired electron and a nucleus, with the atoms at rest, scalar relativity and no spin–orbit coupling. It has an isotropic (Fermi contact) part and a dipolar one, and its principal values include both. The core's polarisation is included for O, and left out for the metals. The nuclear g-factors are 5.586 for ¹H, −0.758 for ¹⁷O, 1.231 for ¹¹⁵In, 1.344 for ⁶⁹Ga and 0.350 for ⁶⁷Zn, from PySCF's table. An atom's spin is that within its own sphere, so the atoms' spins add up to less than one, and H's small sphere holds only about 37% of a neutral H atom's. The spread is the share of the atoms over which the spin lies, by the participation ratio of their spins' sizes. The pattern's standard deviation is that in field of all the ESR lines together, resolved splittings included, from the couplings of all the cell's In, Ga and H, taken as those isotopes, over all directions, at a g of 2 and in a much greater field. It isn't one line's width, and where one nucleus gives most of it, ESR may see separate lines. In, Ga and Zn count as bonded to O within 2.65, 2.35 and 2.5 Å, and to H within 2.45, 2.2 and 2.25, and H to O within 1.3. Such a form is almost never the stable one, and many sites have none. Of about 2,100, 99% lay over the mean of the two neighbouring charges in HSE06, and a neutral H atom by 1.7 to 3.2 eV. In eight small radicals in r²SCAN, each element's largest principal values were on average within 3% of those of PySCF with all electrons. In another, whose spin lies in a p orbital of O, r²SCAN's isotropic part there was 50% too large, and HSE06's 4%. At a Zn with spin in its d shell, the core's term that is left out can exceed the isotropic coupling. In six defects' cells in r²SCAN, four k-points moved the largest isotropic coupling by at most 3%, though in three the gap closed, so a larger cell, which wasn't tried, might not hold the electron so. LAK's and HSE06's values are at r²SCAN's structure, and would differ at their own. No second code has repeated a film. Against the largest principal values at ten nuclei, of interstitial Zn in ZnSe, H in CaF₂, muonium in MgO and the radicals ZnH, GaO and InO, HSE06's median miss was 5%, with eight within 30%, which passes our bars of 15% and three quarters. r²SCAN's was 5%, and LAK's 6%. But the only Ga and In among them, in GaO and InO, were 46 and 68% too small in HSE06, 30 and 44% in r²SCAN, and 10 and 12% in LAK. We found no measured coupling of a vacancy, or in a film."], "members": [{"member": "cell 3, site 146, H 170 (GaZn)", "note": "Its form relaxes to another structure in HSE06, and ionises.", "r²SCAN": 385.0, "LAK": 389.0, "HSE06": 400.0}, {"member": "cell 3, site 146, H 171 (InZn)", "note": "Its form relaxes to another structure in HSE06, and ionises.", "r²SCAN": 645.0, "LAK": 645.0, "HSE06": 707.0}, {"member": "cell 4, site 132, H 170 (InZn)", "note": "Its form relaxes to another structure in HSE06, and ionises.", "r²SCAN": 461.0, "LAK": 452.0, "HSE06": 575.0}, {"member": "cell 4, site 132, H 171 (InGa)", "note": "Its form relaxes to another structure in HSE06, and ionises.", "r²SCAN": 389.0, "LAK": 371.0, "HSE06": 443.0}], "agreement": {"margin": 10.0, "all methods": {"on_each_member's_sign": {"agree": 4, "disagree": 0}, "on_each_pair's_order": {"agree": 5, "disagree": 1}}, "LAK against r²SCAN": {"on_each_member's_sign": {"agree": 4, "disagree": 0}, "on_each_pair's_order": {"agree": 5, "disagree": 0, "too_close_to_tell": 1}, "mean_difference": -5.75, "mean_absolute_difference_as_percent_of_the_mean_size": 1.6, "mean_absolute_difference_in_changes_between_members_as_percent_of_their_mean_size": 8.8}, "HSE06 against r²SCAN": {"on_each_member's_sign": {"agree": 4, "disagree": 0}, "on_each_pair's_order": {"agree": 5, "disagree": 0, "too_close_to_tell": 1}, "mean_difference": 61.2, "mean_absolute_difference_as_percent_of_the_mean_size": 13.0, "mean_absolute_difference_in_changes_between_members_as_percent_of_their_mean_size": 35.8}}}, {"quantity": "⁶⁷Zn's isotropic coupling at the metal with the most spin at charge +1 (with a neutral H atom or a hole on O), in MHz", "methods_and_checks": ["Plane-wave PAW DFT in VASP 6.6.1, with the potentials In_d, Ga_d_GW, Zn, O and H, at 450 eV, in a periodic amorphous cell of about 72 metal atoms, made self-consistent at the one k-point (¼, ¼, ¼). Each run begins with a rough one in PBEsol, which in a charged cell gives a BRMIX warning, as it starts from neutral atoms. Every run is a single point at a structure that r²SCAN relaxed in our DFT code, in a cell that a learned potential had quenched. A defect's structure is a minimum from a search about one site. It needn't be the lowest there, nor its charge the stable one. The cell has one defect for about 100 O, and a uniform background cancels any charge. Its O are matched to the perfect film's by the least movement, which also names any vacant site, and a distance from the defect is from the nearest of that site and its H. r²SCAN and LAK are meta-GGAs, and HSE06 is a screened hybrid. A hyperfine coupling, as ESR or ENDOR sees it, is between the cell's one unpaired electron and a nucleus, with the atoms at rest, scalar relativity and no spin–orbit coupling. It has an isotropic (Fermi contact) part and a dipolar one, and its principal values include both. The core's polarisation is included for O, and left out for the metals. The nuclear g-factors are 5.586 for ¹H, −0.758 for ¹⁷O, 1.231 for ¹¹⁵In, 1.344 for ⁶⁹Ga and 0.350 for ⁶⁷Zn, from PySCF's table. An atom's spin is that within its own sphere, so the atoms' spins add up to less than one, and H's small sphere holds only about 37% of a neutral H atom's. The spread is the share of the atoms over which the spin lies, by the participation ratio of their spins' sizes. The pattern's standard deviation is that in field of all the ESR lines together, resolved splittings included, from the couplings of all the cell's In, Ga and H, taken as those isotopes, over all directions, at a g of 2 and in a much greater field. It isn't one line's width, and where one nucleus gives most of it, ESR may see separate lines. In, Ga and Zn count as bonded to O within 2.65, 2.35 and 2.5 Å, and to H within 2.45, 2.2 and 2.25, and H to O within 1.3. Such a form is almost never the stable one, and many sites have none. Of about 2,100, 99% lay over the mean of the two neighbouring charges in HSE06, and a neutral H atom by 1.7 to 3.2 eV. In eight small radicals in r²SCAN, each element's largest principal values were on average within 3% of those of PySCF with all electrons. In another, whose spin lies in a p orbital of O, r²SCAN's isotropic part there was 50% too large, and HSE06's 4%. At a Zn with spin in its d shell, the core's term that is left out can exceed the isotropic coupling. In six defects' cells in r²SCAN, four k-points moved the largest isotropic coupling by at most 3%, though in three the gap closed, so a larger cell, which wasn't tried, might not hold the electron so. LAK's and HSE06's values are at r²SCAN's structure, and would differ at their own. No second code has repeated a film. Against the largest principal values at ten nuclei, of interstitial Zn in ZnSe, H in CaF₂, muonium in MgO and the radicals ZnH, GaO and InO, HSE06's median miss was 5%, with eight within 30%, which passes our bars of 15% and three quarters. r²SCAN's was 5%, and LAK's 6%. But the only Ga and In among them, in GaO and InO, were 46 and 68% too small in HSE06, 30 and 44% in r²SCAN, and 10 and 12% in LAK. We found no measured coupling of a vacancy, or in a film."], "members": [{"member": "cell 3, site 146, Zn 64 (3 O and 2 H)", "note": "Its form relaxes to another structure in HSE06, and ionises.", "r²SCAN": -39.0, "LAK": -42.0, "HSE06": -40.0}, {"member": "cell 4, site 132, Zn 57 (4 O and 1 H)", "note": "Its form relaxes to another structure in HSE06, and ionises.", "r²SCAN": -55.0, "LAK": -56.0, "HSE06": -62.0}], "agreement": {"margin": 10.0, "all methods": {"on_each_member's_sign": {"agree": 2, "disagree": 0}, "on_each_pair's_order": {"agree": 1, "disagree": 0}}, "LAK against r²SCAN": {"on_each_member's_sign": {"agree": 2, "disagree": 0}, "on_each_pair's_order": {"agree": 1, "disagree": 0}, "mean_difference": -2.0, "mean_absolute_difference_as_percent_of_the_mean_size": 4.3, "mean_absolute_difference_in_changes_between_members_as_percent_of_their_mean_size": 12.5}, "HSE06 against r²SCAN": {"on_each_member's_sign": {"agree": 2, "disagree": 0}, "on_each_pair's_order": {"agree": 1, "disagree": 0}, "mean_difference": -4.0, "mean_absolute_difference_as_percent_of_the_mean_size": 8.5, "mean_absolute_difference_in_changes_between_members_as_percent_of_their_mean_size": 37.5}}}]}